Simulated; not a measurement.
{"reaction": "[VO(H₂O)₅]²⁺ + e⁻ ⇌ [V(OH)₂(H₂O)₄]⁺", "what": "Reduction of V(IV) with only water's ligands, at a net charge of +2, to V(III), with no proton", "about": "An equilibrium in water at 25 °C and infinite dilution, of the sort that decides what wet etches, cleans and polishes dissolve and keep in solution. A complex here has one central atom, and is given in its lowest form found, with whatever number of bound waters that has. Ions and ligands are crossed to fill series, so many of these species would really precipitate, polymerise or react further, or form too slowly to be seen, and none of that is considered.", "series": ["Reduction of M(IV) with only water's ligands, at a net charge of +2, to M(III), with no proton", "Reduction of V(IV) with only water's ligands, at a net charge of q, to V(III), with no proton"], "method": {"solvent": "There are two models of the water, both inside a continuum. The fuller one gives each solute 12 explicit outer waters, beyond any that are bound to its centre. The other has no outer waters. The continuum has no hydrogen bonds, and hydrates small or highly charged ions too weakly, so without outer waters a reaction that neutralises charge is often too favourable by many powers of ten.", "structures": "The learned potential OrbMol-v2, with a cheap continuum and corrections from DFT, searched the number of bound waters, the donors, the protons' places, the shape and the conformation. The lowest forms were then relaxed in B3LYP-D4 by PySCF, in C-PCM water with SMD's radii, with def2-SVP on H to F, def2-TZVP on heavier atoms (less the main groups' f functions), and diffuse functions on N, chalcogens and halogens. They were ranked by their free energy in ωB97M-V, the main method, less 8 kJ/mol for each bound water, which is our estimate of its gain from outer waters. The lowest was given outer waters, as were any close second and any likely form with one or two more bound waters, which may last only among outer ones. The lowest of those was then taken, by that method and the potential's vibrations, or by DFT's own where those were in doubt. It's used in every method. The model with no outer waters uses the form from which that cluster was begun, which needn't be its own lowest. Except under its clusters, a species is described below as it is with no outer waters.", "outer_waters": "The learned potential searched about 250 arrangements of the outer waters on that form, and B3LYP-D4 relaxed the whole of the likeliest cluster in which the solute keeps its protons and ligands. Its vibrations are from one-sided differences of DFT's forces, less the potential's estimate of their anharmonic error. A solute X has the chemical potential of X(H₂O)₁₂, less that of (H₂O)₁₂ at a twelfth of the liquid's concentration. One minimum so stands for the liquid's many arrangements. Bound waters may come off as it relaxes, which leaves more than 12 outer ones, and those further ones are subtracted at water's own chemical potential. The solute's conformation isn't searched again among the waters, so it may keep an inner hydrogen bond that they would really open. A free ligand, or an ion with only water's ligands, usually has the mean of two or three independent searches. Any CCSD(T) value with outer waters is ωB97M-V's, plus what CCSD(T) changes in the reaction without them, in which each proton is for this counted as H₃O⁺ less H₂O. There is none if a species has another form among the waters.", "free_energies": "All methods share the terms for nuclear motion: a rigid rotor with B3LYP-D4's unscaled harmonic vibrations, from differences of its forces, with Grimme's free-rotor entropy for modes under about 100 cm⁻¹. Small imaginary wavenumbers, which waters' nearly free turns often give, count as real. The terms include the spin's multiplicity and the symmetry number, which for a complex and its clusters is that of its donors on the nearest ideal polyhedron, halved if it's chiral and its ligand isn't. A linear complex has the whole molecule's, if that is larger. Other forms, conformers and orbital degeneracy aren't counted. Solutes are at 1 mol/L, and water is the pure liquid.", "energies": "Final energies are single points by PySCF, in the def2-TZVPD basis with density fitting, in SMD's continuum of water at 25 °C, with SMD18's radii for Br and I and at least 2 Å for each metal. Elements past Kr have def2's scalar-relativistic core potentials, and there is no other relativity, no spin–orbit coupling and no counterpoise correction. The second continuum is C-PCM, with 1.2 times the van der Waals radii (1.32 Å for H, and at least 2.4 Å for metals) and no surface tensions. The values in a vacuum are on the same structures. There most ions with two or more negative charges don't bind their last electrons, which only the basis holds in. Open shells are unrestricted. Several fillings of the centre's open shell were tried where its levels lie close.", "water": "With outer waters, a water molecule's chemical potential is the step from (H₂O)₁₂ to (H₂O)₁₃, by the means of about 16 searches of each. Without them, it's that of one molecule in the continuum, at 55.34 mol/L.", "protons": "With outer waters, the proton's chemical potential is calculated, as the step from (H₂O)₁₂ to H⁺(H₂O)₁₂. Without them it isn't calculated: its hydration free energy is −1112.5 kJ/mol, which Tissandier and colleagues derived from measurements (as given by Kelly, Cramer and Truhlar, J. Phys. Chem. B 111, 408).", "electrons": "The electron is at the standard hydrogen electrode, with H₂ gas at 1 bar calculated in the same method.", "properties": "Charges, spins and Wiberg's bond orders are of ωB97M-V's orbitals in SMD, in intrinsic atomic orbitals that are built on the free atoms' Hartree–Fock orbitals. The frontier levels are that calculation's too, where the lowest empty one is often a diffuse state, and the dipole is about the centre of mass.", "tests": "Of 464 species that were searched again with twice the starts, 13 came out over 14 kJ/mol lower with outer waters, which is 2.5 powers of ten in a constant, and 13 as much higher. The largest fall was 25 kJ/mol. Of 925 searches of outer waters on ions that had several, 1 ended over 25 kJ/mol above their middle one, or the lower of two. Such a stray is left out, but wouldn't be noticed in a complex with a ligand, which nearly always has only one. In 189 reactions with no outer waters, ωB97M-V/def2-QZVPPD was 2.9 kJ/mol from the main method on average (4.2% of their free energies' mean size). In 189 reactions with no outer waters, ωB97M-V by Psi4 was 0.9 kJ/mol from the main method on average (1.3% of their free energies' mean size).", "runs": "The runs below include those on rival forms, whose warnings needn't apply to the forms that are used."}, "doubts": ["Some of these results are doubtful; see the notes after them."], "results": [{"model": "with 12 outer waters", "equation": "[VO(H₂O)₅]²⁺ + e⁻ ⇌ [V(OH)₂(H₂O)₄]⁺", "known_error": "Against 76 potentials that were measured, or follow from measured constants, ωB97M-V's values with 12 outer waters were 0.20 V off on average (34% of their mean size), with a mean error of +0.12. The other methods' average misses were: PBE0-D3(BJ) 0.19, r²SCAN-D4 0.31, CCSD(T) 0.08 (on 12). Between like-charged cases that differ only in the ion or the ligand, the 104 changes were off by 35% of their measured mean size, and 96% of the 83 of 0.2 V or more had the right sign. Within one oxidation state, the 46 changes were off by 14% of their measured mean size, and 100% of the 35 of 0.2 V or more had the right sign. The check of ωB97M-V, whose marks were 0.3 V, 50% and 85%, was passed. For the 13 with this case's charges, the mean error was +0.08, with a standard deviation of 0.17. For the 3 with this ion, the mean error was +0.43. For the 47 with only water's ligands, the mean error was +0.14, with a standard deviation of 0.27.", "scatter": "Independent searches of one solute's outer waters scatter by about 6 kJ/mol, which here is a standard deviation of about 0.05 in the value.", "standard potential against the hydrogen electrode, in V": {"ωB97M-V": 0.44, "PBE0-D3(BJ)": 0.43, "r²SCAN-D4": 0.05}, "agreement": "The 3 methods agree in sign, and span 0.39, or 89% of ωB97M-V's value. They share the structures and the model of the water, whose errors aren't in that spread."}, {"model": "with no outer waters", "equation": "[VO(H₂O)₅]²⁺ + e⁻ ⇌ [V(OH)₂(H₂O)₄]⁺", "known_error": "Against 76 potentials that were measured, or follow from measured constants, ωB97M-V's values with no outer waters were 0.47 V off on average (83% of their mean size), with a mean error of +0.43. The other methods' average misses were: PBE0-D3(BJ) 0.36, r²SCAN-D4 0.27, LC-ωPBE-D3(BJ) 0.44, CCSD(T) 0.29 (on 12). Between like-charged cases that differ only in the ion or the ligand, the 104 changes were off by 29% of their measured mean size, and 99% of the 83 of 0.2 V or more had the right sign. Within one oxidation state, the 46 changes were off by 18% of their measured mean size, and 100% of the 35 of 0.2 V or more had the right sign. The check of ωB97M-V, whose marks were 0.3 V, 50% and 85%, was missed. For the 13 with this case's charges, the mean error was +0.54, with a standard deviation of 0.17. For the 3 with this ion, the mean error was +0.51. For the 47 with only water's ligands, the mean error was +0.43, with a standard deviation of 0.37.", "standard potential against the hydrogen electrode, in V": {"ωB97M-V": 0.68, "PBE0-D3(BJ)": 0.47, "r²SCAN-D4": 0.15, "LC-ωPBE-D3(BJ)": 0.49}, "agreement": "The 4 methods agree in sign, and span 0.53, or 78% of ωB97M-V's value. They share the structures and the model of the water, whose errors aren't in that spread.", "in_another_continuum": {"ωB97M-V in C-PCM": 0.94}}], "free_energy's_parts_kJ_per_mol, with H₂ as the reductant": {"ωB97M-V energy in a vacuum": 433.6, "ωB97M-V SMD solvation": 640.5, "the protons' cited hydration": -1112.5, "B3LYP-D4 nuclear motion, with spin and symmetry": -27.6, "total with no outer waters": -66.0, "ωB97M-V change to the model with outer waters": 23.4, "total with 12 outer waters": -42.7}, "species": [{"species": "[VO(H₂O)₅]²⁺", "spin": "doublet", "spins_tried": ["doublet"], "ωB97M-V_⟨S²⟩": 0.769, "coordination_number": 6, "shape": "octahedral", "opposite_each_other": ["H₂O and H₂O", "H₂O and H₂O", "H₂O and O"], "bonds_to_the_centre": [{"donor": "O", "B3LYP-D4_lengths_Å": [1.573], "ωB97M-V_bond_orders": [2.19]}, {"donor": "H₂O", "B3LYP-D4_lengths_Å": [2.045, 2.05, 2.056, 2.06, 2.234], "ωB97M-V_bond_orders": [0.35, 0.34, 0.34, 0.34, 0.18]}], "ωB97M-V_charges_e": {"V": 1.46, "H₂O, on average": 0.19, "O": -0.43}, "ωB97M-V_spin_on_the_centre": 1.16, "most_positive_proton": {"on": "O", "ωB97M-V_charge_e": 0.454, "B3LYP-D4_bond_length_Å": 0.973}, "ωB97M-V_levels_eV": {"highest filled": -10.952, "lowest empty": -0.241}, "ωB97M-V_dipole_D": 12.25, "ωB97M-V_SMD_solvation_energy_kJ_per_mol": -1002.0, "B3LYP-D4_zero_point_energy_kJ_per_mol": 335.9, "symmetry_number": 4, "searched": {"relaxations by the learned potential": 396, "constitutions ranked by DFT": 13, "forms that DFT began to relax": 12}, "other_forms": [{"form": "[VO(H₂O)₄]²⁺", "spin": "doublet", "shape": "square pyramidal", "donors": {"H₂O": 4, "O": 1}, "free_energy_above_it_with_no_outer_waters_kJ_per_mol": {"ωB97M-V": 27.4, "PBE0-D3(BJ)": 23.2, "r²SCAN-D4": 28.2, "LC-ωPBE-D3(BJ)": 22.7}}], "B3LYP-D4_harmonic_wavenumbers_cm⁻¹": "86 98 122 125 136 140 148 164 179 183 201 204 234 241 255 293 359 383 392 420 445 452 465 474 545 679 689 711 719 1063 1570 1574 1580 1583 1584 3720 3720 3722 3725 3754 3795 3795 3796 3796 3833", "B3LYP-D4_atoms_Å": "V 0.000 0.000 0.000; O 1.575 -1.083 -0.729; O 1.303 1.189 1.064; O -1.497 0.682 1.224; O -0.210 0.982 -1.210; O 0.281 -1.395 1.722; O -1.289 -1.478 -0.619; H 1.440 -2.031 -0.901; H 2.438 -0.993 -0.289; H 1.872 1.794 0.558; H 1.871 0.754 1.724; H -1.246 1.098 2.067; H -2.245 0.089 1.410; H 1.124 -1.859 1.848; H -0.035 -1.154 2.608; H -1.332 -1.673 -1.571; H -1.235 -2.333 -0.156", "its_clusters_with_outer_waters": [{"hydrogen_bonds_given_to_the_outer_waters": 10, "hydrogen_bonds_taken_from_them": 0, "ωB97M-V_charge_on_them_e": 0.78, "B3LYP-D4_bonds_to_the_centre_Å": {"O": [1.588], "H₂O": [2.02, 2.03, 2.058, 2.071, 2.228]}, "ωB97M-V_chemical_potential_less_that_with_no_outer_waters_kJ_per_mol": -55.7}, {"hydrogen_bonds_given_to_the_outer_waters": 9, "hydrogen_bonds_taken_from_them": 1, "ωB97M-V_charge_on_them_e": 0.7, "B3LYP-D4_bonds_to_the_centre_Å": {"O": [1.583], "H₂O": [2.028, 2.031, 2.039, 2.042, 2.388]}, "ωB97M-V_chemical_potential_less_that_with_no_outer_waters_kJ_per_mol": -37.8}, {"hydrogen_bonds_given_to_the_outer_waters": 10, "hydrogen_bonds_taken_from_them": 2, "ωB97M-V_charge_on_them_e": 0.74, "B3LYP-D4_bonds_to_the_centre_Å": {"O": [1.584], "H₂O": [2.012, 2.02, 2.05, 2.074, 2.325]}, "ωB97M-V_chemical_potential_less_that_with_no_outer_waters_kJ_per_mol": -48.5}], "the_first_cluster's_B3LYP-D4_atoms_Å": "V 0.000 0.000 0.000; O 1.458 -0.948 -1.102; O 1.325 1.498 0.279; O -1.136 0.682 1.538; O -0.779 0.676 -1.207; O 1.078 -1.006 1.671; O -1.069 -1.771 0.103; H 1.322 -1.925 -1.166; H 2.380 -0.826 -0.742; H 1.041 2.438 0.141; H 2.068 1.453 0.942; H -0.735 1.314 2.199; H -1.566 -0.059 2.054; H 1.691 -1.763 1.547; H 1.313 -0.580 2.520; H -0.516 -2.564 -0.109; H -1.454 -1.909 1.009; O 3.342 1.167 1.983; H 3.907 1.917 2.223; H 2.867 0.896 2.807; O 3.890 -0.748 0.043; H 4.683 -0.543 -0.475; H 3.828 -0.056 0.743; O 1.648 0.340 4.007; H 2.101 0.379 4.885; H 1.024 1.105 3.955; O -0.131 2.297 3.416; H -0.800 2.594 4.052; H 0.350 3.117 3.117; O -2.011 -1.569 2.613; H -2.938 -1.706 2.925; H -1.413 -1.696 3.391; O 2.932 0.325 6.414; H 3.385 1.154 6.637; H 2.325 0.173 7.156; O 1.179 4.470 2.524; H 1.019 4.418 1.555; H 2.139 4.375 2.626; O -4.626 -1.903 3.381; H -4.841 -2.806 3.663; H -4.878 -1.347 4.136; O 0.545 4.030 -0.142; H -0.402 4.120 -0.336; H 1.001 4.475 -0.875; O 2.854 -3.048 1.120; H 3.461 -2.375 0.736; H 3.354 -3.515 1.806; O 0.839 -3.546 -0.647; H 1.578 -3.631 0.000; H 0.837 -4.347 -1.191; O -0.270 -1.671 4.727; H 0.214 -2.508 4.803; H 0.416 -1.004 4.503"}, {"species": "[V(OH)₂(H₂O)₄]⁺", "spin": "triplet", "spins_tried": ["triplet"], "ωB97M-V_⟨S²⟩": 2.009, "coordination_number": 6, "shape": "octahedral", "opposite_each_other": ["H₂O and H₂O", "H₂O and OH", "H₂O and OH"], "bonds_to_the_centre": [{"donor": "OH", "B3LYP-D4_lengths_Å": [1.863, 1.864], "ωB97M-V_bond_orders": [0.78, 0.77]}, {"donor": "H₂O", "B3LYP-D4_lengths_Å": [2.121, 2.125, 2.174, 2.183], "ωB97M-V_bond_orders": [0.28, 0.28, 0.23, 0.23]}], "ωB97M-V_charges_e": {"V": 1.43, "OH, on average": -0.52, "H₂O, on average": 0.15}, "ωB97M-V_spin_on_the_centre": 2.0, "most_positive_proton": {"on": "O", "ωB97M-V_charge_e": 0.439, "B3LYP-D4_bond_length_Å": 0.971}, "ωB97M-V_levels_eV": {"highest filled": -9.166, "lowest empty": 0.456}, "ωB97M-V_dipole_D": 8.99, "ωB97M-V_SMD_solvation_energy_kJ_per_mol": -361.5, "B3LYP-D4_zero_point_energy_kJ_per_mol": 327.9, "symmetry_number": 2, "searched": {"relaxations by the learned potential": 396, "constitutions ranked by DFT": 16, "forms that DFT began to relax": 12}, "other_forms": [{"form": "[V(OH)₂(H₂O)₃]⁺", "spin": "triplet", "shape": "trigonal bipyramidal", "donors": {"OH": 2, "H₂O": 3}, "free_energy_above_it_with_no_outer_waters_kJ_per_mol": {"ωB97M-V": 5.2, "PBE0-D3(BJ)": -0.3, "r²SCAN-D4": 5.0, "LC-ωPBE-D3(BJ)": 0.6}}], "B3LYP-D4_harmonic_wavenumbers_cm⁻¹": "100i 85 105 114 130 132 141 152 176 179 196 215 219 290 315 322 351 362 377 410 422 432 438 554 578 595 605 625 627 707 723 1570 1582 1586 1593 3743 3745 3747 3750 3776 3778 3816 3818 3820 3824", "B3LYP-D4_atoms_Å": "V 0.000 0.000 0.000; O 0.125 -1.664 0.830; O 1.679 0.746 1.164; O 0.090 2.134 -0.451; O -1.359 0.571 1.525; O 1.456 -0.503 -1.463; O -1.301 -0.177 -1.323; H -2.204 0.061 -1.058; H -1.833 -0.156 1.962; H 0.788 -2.264 0.455; H 1.466 1.389 1.860; H 2.312 -0.045 -1.410; H 0.969 2.537 -0.537; H -0.392 2.380 -1.258; H 2.191 0.048 1.603; H 1.169 -0.415 -2.387; H -2.039 1.222 1.284", "its_clusters_with_outer_waters": [{"hydrogen_bonds_given_to_the_outer_waters": 9, "hydrogen_bonds_taken_from_them": 4, "ωB97M-V_charge_on_them_e": 0.34, "B3LYP-D4_bonds_to_the_centre_Å": {"OH": [1.895, 1.898], "H₂O": [2.082, 2.11, 2.131, 2.176]}, "ωB97M-V_chemical_potential_less_that_with_no_outer_waters_kJ_per_mol": -32.5}, {"hydrogen_bonds_given_to_the_outer_waters": 8, "hydrogen_bonds_taken_from_them": 3, "ωB97M-V_charge_on_them_e": 0.34, "B3LYP-D4_bonds_to_the_centre_Å": {"OH": [1.892, 1.899], "H₂O": [2.088, 2.105, 2.11, 2.195]}, "ωB97M-V_chemical_potential_less_that_with_no_outer_waters_kJ_per_mol": -29.9}, {"hydrogen_bonds_given_to_the_outer_waters": 9, "hydrogen_bonds_taken_from_them": 6, "ωB97M-V_charge_on_them_e": 0.25, "B3LYP-D4_bonds_to_the_centre_Å": {"OH": [1.89, 1.911], "H₂O": [2.103, 2.118, 2.126, 2.167]}, "ωB97M-V_chemical_potential_less_that_with_no_outer_waters_kJ_per_mol": -30.7}], "the_first_cluster's_B3LYP-D4_atoms_Å": "V 0.000 0.000 0.000; O -0.207 -1.624 0.961; O 1.245 0.769 1.481; O 0.401 1.990 -0.782; O -1.726 0.742 0.961; O 1.769 -0.665 -0.984; O -1.008 -0.345 -1.567; H -1.935 -0.067 -1.509; H -1.784 0.582 1.945; H 0.471 -2.292 0.762; H 0.906 1.390 2.172; H 2.601 -0.221 -0.677; H 1.310 2.334 -0.557; H 0.352 2.031 -1.777; H 1.934 0.165 1.863; H 1.771 -0.587 -1.975; H -1.794 1.720 0.881; O 3.157 -0.974 2.258; H 2.902 -1.192 3.189; H 2.933 -1.771 1.725; O -0.357 -1.784 3.587; H -0.864 -2.580 3.808; H -0.314 -1.753 2.580; O 2.376 -2.958 0.455; H 2.276 -2.308 -0.274; H 2.920 -3.678 0.104; O -1.767 0.563 3.645; H -1.100 1.279 3.703; H -1.261 -0.276 3.765; O 0.408 2.019 -3.473; H 0.950 2.739 -3.829; H 0.914 1.193 -3.661; O 2.855 2.929 -0.196; H 3.386 2.103 -0.108; H 3.255 3.411 -0.936; O -1.226 3.449 0.838; H -0.631 3.149 0.111; H -1.682 4.243 0.522; O 4.043 0.456 0.056; H 3.980 0.031 0.938; H 4.909 0.211 -0.304; O 0.084 2.603 3.113; H 0.600 3.258 3.606; H -0.373 3.096 2.392; O 1.646 -0.434 -3.670; H 0.900 -1.073 -3.828; H 2.379 -0.708 -4.241; O 2.130 -1.609 4.708; H 2.111 -0.871 5.337; H 1.204 -1.677 4.362; O -0.595 -1.897 -3.663; H -0.492 -2.812 -3.360; H -0.807 -1.366 -2.838"}], "notes_on_the_results": {"doubts": ["[VO(H₂O)₅]²⁺: In a cluster with outer waters: It has an imaginary wavenumber of 115i cm⁻¹, which was counted as real, so it may not be a minimum."]}, "run_times": ["a search by a learned potential (OrbMol-v2, with a cheap continuum), with single points by B3LYP-D4 in C-PCM water in PySCF, 4 runs (3 to 20 atoms): 18 to 210 s each on 8 vCPUs (AMD EPYC, Intel Xeon).", "relaxation of the likeliest forms by B3LYP-D4 in C-PCM water, in PySCF, 6 runs (17 atoms): 147 to 680 s each on 8 vCPUs (AMD EPYC, Intel Xeon).", "a search by a learned potential (OrbMol-v2, with a cheap continuum), with single points and forces by B3LYP-D4 in C-PCM water in PySCF, 3 runs (17 to 20 atoms): 201 to 306 s each on 8 vCPUs (AMD EPYC, Intel Xeon).", "relaxation of the likeliest forms by B3LYP-D4 in C-PCM water, in PySCF (3 atoms): 17 s on 4 vCPUs (AMD EPYC).", "vibrations by B3LYP-D4 in C-PCM water, in PySCF, 2 runs (2 to 3 atoms): 5 to 7 s each on 4 vCPUs (AMD EPYC).", "def2-TZVPD single points in PySCF, in four functionals in SMD water, and in ωB97M-V also in C-PCM and a vacuum, 10 runs (2 to 17 atoms): 5 to 671 s each on 4 vCPUs (AMD EPYC, Intel Xeon).", "vibrations by B3LYP-D4 in C-PCM water, in PySCF, 5 runs (14 to 17 atoms): 173 to 277 s each on 16 vCPUs (AMD EPYC, Intel Xeon).", "a search of outer waters by a learned potential (OrbMol-v2, with a cheap continuum), 6 runs (53 atoms): 723 to 1,381 s each on 32 vCPUs (AMD EPYC).", "relaxation with outer waters by B3LYP-D4 in C-PCM water, in PySCF, 6 runs (53 atoms): 897 to 2,000 s each on 16 vCPUs (AMD EPYC, Intel Xeon).", "vibrations with outer waters by B3LYP-D4 in C-PCM water, in PySCF, 18 runs (53 atoms): 1,354 to 1,934 s each on 32 vCPUs (AMD EPYC, Intel Xeon).", "def2-TZVPD single points in PySCF, in three functionals in SMD water, 6 runs (53 atoms): 1,332 to 1,956 s each on 16 vCPUs (AMD EPYC, Intel Xeon).", "relaxation by B3LYP-D4 in C-PCM water, in PySCF (2 atoms): 17 s on 4 vCPUs (AMD EPYC)."]}